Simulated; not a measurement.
{"material": "amorphous Ga₁₇Se₈₃", "family": "selector and phase-change alloys", "design": {"base": "Se", "second": "Ga", "second_percent": 17, "third": null, "third_percent": 0, "fourth": null, "fourth_percent": 0}, "nominal_atomic_percent": {"Ga": 17.0, "Se": 83.0}, "method": "One cell of this glass. A learned potential (a NEP) made a melt of about 100 atoms at 1400 K. The DFT code then cooled it on r²SCAN+rVV10's own forces, from 1200 to 300 K at 14 K/ps under 0.3 GPa, at Γ, with large-core PAW datasets, a cutoff of 300 eV, a smearing of 0.15 eV, steps of 10 fs and a loose convergence of the electrons. It then relaxed the atoms and the volume at 0 K, with its usual datasets. One cell's values scatter about the glass's. The load was chosen to bring six trial glasses near their measured densities when a learned potential cooled them. So fast a quench leaves more disorder than a real glass has, and the composition may really crystallise or unmix. The DFT code calculated the cells in r²SCAN+rVV10 at Γ, without spin. A cell counts as relaxed if no force is over 0.15 eV/Å. A learned potential proposes how the ions follow a strain or a field, and directions in which it slides are pinned. That can leave one cell's modulus a fifth too high. The moduli are Voigt's averages, an upper bound. Neighbours are counted within 0.4 Å of the sum of their covalent radii but not across four-membered rings, and their means are over the atoms. The mean bond length averages each kind of bond's median. The formation energy is from the elements' crystals, in the same build and at the same cutoff but on their own k-meshes, with no correction. The electrons' responses are plain r²SCAN's. ε∞ and the Born charges are by perturbation theory, on a shifted 2×2×2 mesh. The spectrum is the DFT code's, of independent electrons on a 2×2×2 mesh, with the empty bands raised by HSE06's shift. Tauc's line is fitted where α is 100,000 to 400,000 per cm. The index is at 1550 nm, from that spectrum alone. The index leaves out the defects' absorption, below the Tauc gap or under 0.25 eV in r²SCAN. From that cut up to the foot of the range of Tauc's fit, or to 0.2 eV above the cut if that is higher, ε₂ is capped by a curve of Tauc's form, (1 − cut/E)², which is scaled to meet the spectrum there, so that ε₂ falls to zero with no step. That shape is a choice. The cut, and the share of ε₂ that the cap keeps, are the whole glass's. A nearly gapless cell's index can be a fifth from the others'. The gap between a cell's HSE06 levels is left out where its gap at Γ in r²SCAN+rVV10 is under 0.25 eV, as such a cell may have a lower state with spin.", "check_against_measurements": "None of these values has been checked against measurements.", "atoms_in_the_cell": {"Ga": 18, "Se": 86}, "density_g_per_cm3": 4.476, "youngs_modulus_gpa": null, "mean_coordination": 2.5, "mean_bond_length_angstrom": 2.401, "formation_energy_ev_per_atom": -0.178, "refractive_index": 2.73, "tauc_gap_ev": 1.275, "bulk_modulus_gpa": null, "shear_modulus_gpa": null, "hse06_gap_between_levels_at_gamma_ev": null, "failures": ["It gave no response to a field. Its gap in r²SCAN is under 0.25 eV, at Γ or on a 2×2×2 mesh, which is too narrow for a response to a field."], "structure_relaxed_by_dft": {"cubic_cell_side_angstrom": 14.399, "positions_angstrom": {"Ga": [[5.805, 6.811, 11.31], [7.447, 1.874, 5.693], [3.403, 10.589, 6.372], [9.791, 5.21, 12.215], [3.807, 3.176, 7.173], [9.805, 0.289, 6.84], [14.226, 11.473, 6.021], [0.786, 0.776, 7.987], [11.163, 6.966, 0.678], [0.276, 5.558, 9.97], [11.951, 11.957, 8.89], [0.487, 7.346, 0.209], [4.09, 13.377, 13.914], [6.57, 14.239, 2.456], [12.638, 7.167, 11.815], [13.691, 8.911, 8.452], [7.024, 13.835, 11.81], [5.377, 10.49, 11.417]], "Se": [[8.684, 5.212, 2.982], [3.827, 0.716, 12.253], [7.322, 5.251, 12.617], [7.026, 8.848, 11.198], [9.804, 2.131, 5.314], [11.579, 14.383, 8.522], [13.046, 13.894, 3.54], [6.037, 1.506, 12.483], [0.359, 7.788, 6.621], [1.36, 9.618, 5.429], [13.275, 14.272, 6.723], [2.076, 1.785, 6.052], [2.193, 2.214, 0.217], [2.41, 13.74, 8.982], [10.09, 3.225, 10.831], [12.975, 0.114, 12.576], [13.153, 3.447, 7.009], [6.757, 5.566, 1.752], [7.833, 1.107, 8.115], [6.068, 12.01, 13.227], [13.185, 12.176, 12.218], [12.139, 10.596, 5.257], [7.78, 12.183, 1.93], [13.202, 5.568, 8.06], [13.457, 4.835, 12.014], [3.497, 8.492, 9.248], [0.221, 7.225, 2.639], [5.901, 3.467, 10.201], [0.127, 8.004, 10.544], [4.343, 14.17, 1.735], [7.898, 1.652, 1.466], [2.573, 5.025, 9.802], [9.715, 12.922, 0.821], [10.666, 4.768, 14.387], [14.225, 2.199, 9.641], [6.04, 0.19, 4.808], [4.125, 8.276, 2.87], [13.017, 10.543, 2.077], [8.519, 6.917, 4.675], [2.419, 8.724, 14.209], [2.691, 5.257, 7.444], [12.307, 4.232, 3.283], [10.803, 9.835, 2.647], [3.82, 5.762, 0.217], [7.836, 11.919, 7.404], [10.401, 7.209, 11.129], [0.676, 13.304, 4.641], [9.366, 1.872, 12.615], [0.928, 2.149, 2.193], [10.184, 6.068, 6.007], [9.416, 14.084, 11.753], [3.13, 10.259, 10.775], [3.992, 6.923, 4.838], [0.31, 3.269, 5.285], [3.131, 4.951, 3.957], [4.418, 1.891, 9.1], [4.05, 11.504, 4.173], [11.311, 8.58, 8.447], [14.266, 11.29, 8.476], [9.084, 12.749, 5.634], [6.204, 13.71, 7.757], [8.264, 6.147, 9.066], [7.33, 6.945, 14.287], [4.192, 3.43, 0.548], [3.269, 12.968, 6.902], [11.311, 11.295, 11.084], [9.584, 8.752, 0.928], [12.823, 8.341, 13.881], [5.886, 3.813, 5.839], [10.025, 0.737, 1.443], [3.673, 6.234, 12.269], [0.838, 5.197, 13.566], [12.373, 6.69, 2.956], [9.19, 4.58, 7.575], [13.226, 3.089, 1.508], [6.273, 10.974, 4.156], [6.299, 8.925, 2.723], [1.972, 10.739, 0.957], [4.949, 3.474, 3.618], [10.786, 10.51, 7.211], [5.913, 5.674, 9.013], [2.006, 12.24, 13.541], [5.828, 12.747, 10.014], [4.966, 9.287, 7.561], [0.482, 1.072, 11.625], [13.203, 12.822, 1.484]]}}, "notes_on_the_results": {"why_null": "Values of hse06_gap_between_levels_at_gamma_ev that aren't known to be sound are left out. Values of youngs_modulus_gpa, bulk_modulus_gpa and shear_modulus_gpa that aren't known to be sound are left out."}, "run_times": ["melt and quench on a learned NEP in LAMMPS, and an anneal on PET-MAD-S 1.6, of which only 4 hot melts are used here, 6 runs (97 to 104 atoms): 668 to 908 s each on 4 vCPUs (AMD EPYC, Intel Xeon).", "r²SCAN+rVV10 dynamics in the DFT code, for one of a quench's four stages, 16 runs (97 to 104 atoms): 187 to 260 s each on one H100.", "r²SCAN+rVV10 relaxation, 4 runs (97 to 104 atoms): 235 to 684 s each on 8 vCPUs (Intel Xeon).", "r²SCAN optical spectrum and HSE06 levels in the DFT code, 4 runs (97 to 104 atoms): 341 to 524 s each on 16 vCPUs (Intel Xeon).", "r²SCAN+rVV10 elastic constants in the DFT code, with the ions' moves proposed by the learned potential PET-MAD-S 1.6, 4 runs (97 to 104 atoms): 179 to 290 s each on 16 vCPUs (AMD EPYC).", "r²SCAN response to a field in the DFT code, 3 runs (97 to 103 atoms): 21 to 23 s each on one H100.", "r²SCAN+rVV10 force constants in the DFT code, along moves proposed by the learned potential PET-MAD-S 1.6, 3 runs (97 to 103 atoms): 133 to 192 s each on 16 vCPUs (AMD EPYC)."]}